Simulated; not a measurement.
{"formula": "Zn3MnO4", "space_group": "I-42m", "property": "band gap", "method": {"name": "HSE06, without phonons or spin–orbit coupling", "program": "dft", "known_error": "In our tests on eight chalcogenides of divalent manganese, HSE06 missed the measured gap by 0.3 eV on average, and was about 1 eV too narrow in the one oxide."}, "notes": ["Whether the gap is direct is judged in the zone of the magnetic cell, which is twice as large as the crystal's primitive cell and folds its bands.", "The remaining notes are on the crystal's structure and ground state.", "r²SCAN+U can choose the wrong magnetic order, or give one to a crystal that really has none."], "caution": "The crystal's structure or ground state is in some doubt; see the notes after the results.", "values": {"band_gap_eV": 1.78, "gap_type": "direct", "least_direct_gap_eV": 1.78, "sizes_of_the_largest_moments_within_atomic_spheres_μB": {"Mn": 4.06}}, "structure": {"cell": {"a": 4.607, "c": 9.19}, "sites": [["Zn", "2a", 0, 0, 0], ["Zn", "4d", 0, 0.5, 0.25], ["Mn", "2b", 0, 0, 0.5], ["O", "8i", 0.2423, 0.2423, 0.1284]], "relaxed_in": "r²SCAN+U (U = 1.7 eV on Mn)", "starting_structure": "a calculated one from the Alexandria database"}, "ground_state": {"method": "r²SCAN+U", "program": "dft", "energy_above_hull_meV_per_atom": 22, "band_gap_eV": 0.74, "magnetic_order": "antiferromagnetic"}, "notes_on_the_results": {"notes": ["The remaining notes are on the crystal's structure and ground state.", "Another structure of this formula, one from Alexandria in space group Pmn2_1, lies 10 meV per atom below the crystal."]}, "run_times": {"this_property": ["HSE06 single point with band energies (16 atoms, 48 k-points, bands at 4 k-points, spin-polarised): 45 s on 16 vCPUs (AMD EPYC)."]}}